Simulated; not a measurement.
{"formula": "LaRh2B2C", "space_group": "I4/mmm", "property": "electron–phonon coupling and superconductivity", "method": {"name": "Harmonic phonons and their coupling to the electrons by linear response in r²SCAN, without spin–orbit coupling, and then the isotropic Eliashberg equations, with an assumed μ* of 0.13, the conventional value (arXiv:cond-mat/9604124), which we take at the phonons' root mean square energy", "program": "dft", "known_error": "In our tests on 39 superconductors it gave 0.3 to 5.5 times the measured transition temperature, and typically 1.3 times, on 20 its λ was typically 1.5 times the value inferred from experiment, and a few metals that hardly superconduct, or don't, got transitions of up to 12 K."}, "notes": ["The mesh of phonons stands for a supercell 12 Å wide. The electrons' smearing of 0.4 eV, with which the phonons were calculated, can hide a weak charge-density wave. For the sums over the Fermi surface, the phonons and their coupling were interpolated onto a much denser mesh.", "A transition temperature of zero means that none was found down to 0.1 K."], "caution": "Some of these results are doubtful; see the notes after them.", "structure": {"cell": {"a": 3.885, "c": 10.307}, "sites": [["La", "2a", 0, 0, 0], ["Rh", "4d", 0, 0.5, 0.25], ["B", "4e", 0, 0, 0.3544], ["C", "2b", 0, 0, 0.5]], "relaxed_in": "r²SCAN", "starting_structure": "a calculated one from the Materials Project"}, "values": {"electron_phonon_coupling_lambda": 0.3, "lambda_by_the_element_that_moves": {"La": 0.08, "Rh": 0.12, "B": 0.06, "C": 0.03}, "three_lowest_branches_share_of_lambda_percent": 37, "most_strongly_coupled_share_of_the_zone_that_gives_half_of_lambda_percent": 44, "superconducting_temperature_K": 0.0, "superconducting_temperature_at_other_mu_star_K": {"0.10": 0, "0.16": 0}, "superconducting_temperature_anisotropic_K": 0.0, "sommerfeld_coefficient_with_phonon_enhancement_mJ_per_K2_per_mol_of_formula_units": 5.7, "states_of_both_spins_at_fermi_level_per_eV_per_atom": 0.31, "plasma_energy_eV": 4.5, "root_mean_square_fermi_speed_1e6_m_per_s": 0.56, "coupling_weighted_logarithmic_mean_phonon_energy_meV": 22, "coupling_weighted_root_mean_square_phonon_energy_meV": 45, "lambda_times_mean_square_phonon_energy_meV2": 610, "phonon_energy_below_which_half_of_lambda_lies_meV": 17, "highest_phonon_energy_meV": 150}, "ground_state": {"method": "r²SCAN", "program": "dft", "energy_above_hull_meV_per_atom": 0, "magnetic_order": "none"}, "notes_on_the_results": {"notes": ["The density of states is averaged over much less than 0.1 eV, and a mean over that range differs from it.", "With an eighth of the points on the mesh for the Fermi surface, λ comes out within 1%. The full mesh's density of states is within 3% of the converged one. The phonons' own mesh wasn't refined. The phonons were calculated directly at none of the wavevectors that would double the primitive cell, so an instability there could be missed."]}, "run_times": {"this_property": ["r²SCAN single point, 2 runs (6 atoms): 4 s (147 k-points) and 12 s (1,125 k-points) on 4 vCPUs (AMD EPYC).", "r²SCAN relaxation (6 atoms, 512 k-points, 3 steps): 8 s on 4 vCPUs (AMD EPYC).", "r²SCAN DFPT electron–phonon coupling with its ground state, Boltzmann resistivity and Eliashberg equations (6 atoms, 9×9×9 k-mesh, 3×3×3 q-mesh, 22×22×22 fine k- and q-mesh): 15 min on 60 vCPUs (Intel Xeon).", "Together these used 15 vCPU-hours."]}}